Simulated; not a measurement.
{"formula": "Y5PdCu4", "space_group": "P4/mmm", "property": "plasma frequency and Fermi velocity", "method": {"name": "r²SCAN", "program": "The DFT code and BoltzTraP2 26.3.1", "known_error": "In our tests on 28 metals, its plasma frequencies missed the measured ones by 13% in the median and were mostly too high, most of all in the magnets Fe and FeSn, at 1.7 and 2.6 times the measured."}, "notes": ["BoltzTraP2 interpolated the bands from 266 irreducible k-points. The sums over the Fermi surface are at 300 K, without spin–orbit coupling. The plasma frequency is Drude's, unscreened. All electrons are taken to have one mean free path λ, which isn't calculated. Correlations that make electrons heavier are left out."], "values": {"plasma_frequency_eV": 4.63, "rms_fermi_velocity_1e5_m_per_s": 5.43, "resistivity_times_mean_free_path_1e-16_ohm_m2": 12.9, "lowest_plasma_frequency_eV": 3.52, "highest_plasma_frequency_eV": 5.09, "resistivity_times_mean_free_path_along_best_axis_1e-16_ohm_m2": 10.7, "resistivity_times_mean_free_path_along_worst_axis_1e-16_ohm_m2": 21.8}, "structure": {"cell": {"a": 3.472, "c": 17.353}, "sites": [["Y", "1a", 0, 0, 0], ["Y", "2g", 0, 0, 0.1996], ["Y", "2g", 0, 0, 0.3988], ["Pd", "1d", 0.5, 0.5, 0.5], ["Cu", "2h", 0.5, 0.5, 0.0993], ["Cu", "2h", 0.5, 0.5, 0.2992]], "relaxed_in": "r²SCAN", "starting_structure": "a calculated one from the Alexandria database"}, "ground_state": {"method": "r²SCAN", "program": "dft", "energy_above_hull_meV_per_atom": 30, "magnetic_order": "none"}, "notes_on_the_results": {"notes": ["The plasma frequency is 5.09 eV in the ab plane and 3.52 along c, with a root mean square of 4.63. On their own k-mesh, these sums have 0.58 states per eV and atom at the Fermi level.", "The resistivity times λ is 10.7 × 10⁻¹⁶ Ω m² in the ab plane and 21.8 along c, with a harmonic mean of 12.9."]}, "run_times": {"this_property": ["r²SCAN single point with band energies (10 atoms, 256 k-points, bands at 56 k-points): 22 s on 4 vCPUs (AMD EPYC).", "r²SCAN single point with band energies, 4 runs (10 atoms, 256 k-points): from 12 s (bands at 120 k-points) to 29 s (bands at 320 k-points) on 16 vCPUs (AMD EPYC), summing to 78 s.", "BoltzTraP2, band interpolation and Boltzmann transport, 3 runs (10 atoms): from 7 s (8 bands, 56 irreducible k-points) to 7 s (9 bands, 266 irreducible k-points) on 4 vCPUs (AMD EPYC), summing to 21 s.", "Together these used 24 vCPU-minutes."]}}